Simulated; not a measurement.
{"formula": "Mg2MnO4", "space_group": "P4_122", "property": "magnetic ground state among collinear orders", "method": {"name": "r²SCAN+U (U = 1.7 eV on Mn)", "program": "dft", "known_error": "On oxides and halides with a U in our tests, it told rightly whether a magnet has a net moment or is an antiferromagnet in 158 of 184, missed measured ordered moments by 0.3 μB on average, and gave an order to 10 of 11 that really have none. Its competing phases and elements may have used any of our builds. Put on one zero, their energies agreed within 0.13 meV per atom in nine of ten, but about one magnetic run in fifty ended in another state."}, "notes": ["The moments are spins alone, and a site's is that within a sphere whose radius is about 0.4 of its atom's shortest bond.", "In our tests on oxides, the gap in r²SCAN with a U missed measured ones by 0.5 eV on average, and was about as often too wide as too narrow."], "caution": "Some of these results are doubtful; see the notes after them.", "values": {"magnetic_order": "ferromagnetic", "kind_of_order_is_decided_in_this_method": false, "net_moment_μB_per_formula_unit": 3.0, "magnetisation_T": 0.49, "site_moments_μB": {"Mn": 2.62}, "list_of_orders": [{"order": "parallel spins", "energy_meV_per_magnetic_atom": 0}, {"order": "spins opposed in none of the Mn–Mn pairs at 2.93 Å, half at 5.06 Å and all at 5.90 Å", "energy_meV_per_magnetic_atom": 0.0}, {"order": "spins opposed in none of the Mn–Mn pairs at 2.93 Å, 1/4 at 5.06 Å and half at 5.90 Å", "energy_meV_per_magnetic_atom": 0.3}, {"order": "spins opposed in 1/4 of the Mn–Mn pairs at 2.93 Å, half at 5.06 Å and half at 5.90 Å", "energy_meV_per_magnetic_atom": 3.1}, {"order": "spins opposed in all of the Mn–Mn pairs at 2.93 Å, half at 5.06 Å and all at 5.90 Å", "energy_meV_per_magnetic_atom": 9.7}]}, "structure": {"cell": {"a": 5.904, "c": 8.231}, "sites": [["Mg", "4a", 0, 0.2527, 0], ["Mg", "4c", 0.2496, 0.2496, 0.375], ["Mn", "4b", 0.5, 0.2506, 0], ["O", "8d", 0.0334, 0.2684, 0.7495], ["O", "8d", 0.2657, 0.4827, 0.9817]], "relaxed_in": "r²SCAN+U (U = 1.7 eV on Mn)", "starting_structure": "a guess, made by putting other elements into another crystal's structure, and relaxing or resizing it with learned potentials"}, "ground_state": {"method": "r²SCAN+U", "program": "dft", "energy_above_hull_meV_per_atom": 0}, "notes_on_the_results": {"notes": ["By their coarse meshes of k-points, the list's energies can be several meV off.", "The magnetic order is undecided, since the lowest states are too close to rank with confidence. One of them has opposed spins and no net moment, and the values are for another.", "This is the lowest state found from ten collinear starts. The list's distances and energies, per Mn, are from rougher runs with fewer k-points, on the structure relaxed from parallel spins. With the full k-points, and relaxed only where that promised a gain, the best other state lies within 0.1 meV per Mn of it. The gap depends on the order: in r²SCAN+U and on the same k-points, another state, with opposed spins and no net moment, has a gap that is 0.23 eV wider. The list leaves out further states, from +5.4 up."]}}